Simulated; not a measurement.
{"formula": "NdNiGa", "space_group": "Pnma", "property": "relaxed structure and formation energy", "method": {"name": "r²SCAN", "program": "our DFT code", "known_error": "On compounds of trivalent lanthanides with 4f in the core in our tests, it missed measured volumes by 1.5% and five formation enthalpies by 0.1 eV per atom on average. Its competing phases and elements may have used one too. Put on one zero, their energies agreed within 0.13 meV per atom in nine of ten, but about one magnetic run in fifty ended in another state."}, "notes": ["A learned potential took the relaxation's first steps, and DFT finished it. No distortion of lower symmetry was looked for, except any that an order of spins or orbitals brings, so the crystal may be unstable against one.", "The hull is built from a list of measured and predicted phases of these elements, in the same method. Most of those were relaxed by a learned potential and then loosely by DFT, which in a few left the potential's cell as it was.", "The states at the Fermi level are averaged over about 0.1 eV.", "The formation energy is relative to double hcp Nd, ferromagnetic fcc Ni and α-Ga.", "Nd is calculated as trivalent, with its 4f electrons held in the core, so their moment and levels are left out. Its PAW file is pslibrary's, regenerated with an added f projector that was set by agreement with VASP.", "Holding 4f in the core leaves false steps in formation energy from one lanthanide to the next. The energy above the hull mostly cancels these steps. A frozen 4f shell overstates the lanthanides' contraction. In our r²SCAN tests against measured cells, insulators' volumes were typically 2% too large with Pr or Nd and 1 to 2% too small with Dy to Tm, against 0.5% too large with Y, La or Lu."], "caution": "Some of these results are doubtful; see the notes after them.", "values": {"formation_energy_eV_per_atom": -0.58, "energy_above_hull_meV_per_atom": 0, "band_gap_eV": 0.0, "states_at_fermi_level_per_eV_per_atom": 0.63, "unenhanced_sommerfeld_coefficient_mJ_per_K2_per_mol_of_atoms": 1.48, "density_g_per_cm3": 7.99, "volume_Å3_per_atom": 18.9, "magnetic_order_without_4f_moments": "none", "dimensions_of_bonding": 3, "is_polar": false, "nearest_neighbours_Å": {"Ni–Ga": 2.47, "Nd–Ni": 2.93}, "neighbours": {"Nd": "4 Ni (3 at 2.93 and 1 at 2.98 Å), 6 Ga (3 at 3.11, 2 at 3.12 and 1 at 3.23 Å) and 4 Nd (2 at 3.40 and 2 at 3.79 Å) [2 more Ni at 3.69 Å]", "Ni": "4 Ga (2 at 2.47 and 2 at 2.60 Å) and 4 Nd (3 at 2.93 and 1 at 2.98 Å)", "Ga": "4 Ni (2 at 2.47 and 2 at 2.60 Å) and 6 Nd (3 at 3.11, 2 at 3.12 and 1 at 3.23 Å)"}, "shortest_distances_of_other_pairs_Å": {"Ni–Ni": 3.32, "Ga–Ga": 3.84}, "lowest_mixture_of_other_formulas": [{"formula": "Nd3Ni4Ga2", "space_group": "C2/m", "share_of_atoms": 0.5, "formation_energy_eV_per_atom": -0.49, "structure_is_by_analogy": true}, {"formula": "Nd2Ga3", "space_group": "Cmcm", "share_of_atoms": 0.278, "formation_energy_eV_per_atom": -0.77, "structure_is_from": "Alexandria"}, {"formula": "NdNi2Ga", "space_group": "Pmma", "share_of_atoms": 0.222, "formation_energy_eV_per_atom": -0.508, "structure_is_by_analogy": true}], "energy_above_that_mixture_meV_per_atom": -8}, "structure": {"cell": {"a": 7.366, "b": 4.533, "c": 6.792}, "sites": [["Nd", "4c", 0.0317, 0.25, 0.183], ["Ni", "4c", 0.351, 0.25, 0.9249], ["Ga", "4c", 0.185, 0.25, 0.6092]], "relaxed_in": "r²SCAN", "before_relaxation": {"source": "a calculated one from the Materials Project", "space_group": "Pnma", "cell": {"a": 7.132, "b": 4.456, "c": 7.162}, "sites": [["Nd", "4c", 0.0315, 0.25, 0.1897], ["Ni", "4c", 0.3072, 0.25, 0.9094], ["Ga", "4c", 0.1712, 0.25, 0.5862]]}}, "notes_on_the_results": {"notes": ["Another structure of this formula, one built by analogy with a form of LaNiGa, in space group P2_1/c, lies 4 meV per atom below the crystal, which counts as a tie, and its volume is about 5% larger.", "No lower state came from starting with parallel or opposed spins."]}, "run_times": {"relaxation_and_ground_state": ["The learned potential PET-OMat, first guess at the structure, which DFT may not use (12 atoms): 12 s on 4 vCPUs (AMD EPYC).", "Our DFT code, r²SCAN single point, 7 runs (12 atoms): from 14 s (144 k-points, light settings) to 45 s (144 k-points, spin-polarised, light settings) on 4 vCPUs (AMD EPYC), summing to 3.3 min.", "Our DFT code, r²SCAN single point, 4 runs: from 13 s (12 atoms, 400 k-points) to 27 s (24 atoms, 72 k-points, spin-polarised, light settings) on 16 vCPUs (AMD EPYC), summing to 76 s.", "Our DFT code, r²SCAN relaxation, 2 runs (12 atoms): 12 s (200 k-points, 3 steps) and 33 s (168 k-points, 11 steps) on 16 vCPUs (AMD EPYC).", "Our DFT code, r²SCAN single point with band energies (12 atoms, 192 k-points, bands at 198 k-points): 18 s on 16 vCPUs (AMD EPYC).", "Together these used 51 vCPU-minutes."]}}